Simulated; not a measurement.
{"material": "amorphous Ge₀.₆Hf₀.₄O₂ on GaN", "family": "amorphous insulators on GaN and silicon carbide", "design": {"channel": "GaN", "host": "Ge", "guest": "Hf", "share": 0.4, "nitrogen": 0}, "what": "one periodic stack of amorphous Ge₀.₆Hf₀.₄O₂ and GaN(0001), with two interfaces", "formula": "Ga120Hf15Ge23H18N120O85", "method": "Quenched from the melt with the learned potential PET-MAD, and partly relaxed in r²SCAN with the channel's inner planes held. The barriers use this stack's line-up, HSE06 edges for the channel, and dielectric-dependent PBE0 edges for the vibrating glass. The channel is two mirrored halves, whose backs are capped with hydrogen and face each other across a gap.", "check_against_measurements": {"summary": "Barriers for holes were compared with 18 photoemission values from three groups, mostly of simple oxides on GaN. A change of insulator within one group's values was 0.63 eV off, against 1.03 eV for predicting no change, but among the metal oxides alone it was hardly better than predicting no change. Barriers for electrons failed the same check (1.6 eV off, no better than no change), and oxynitrides, the interface's own dipole and the other properties are unchecked.", "properties": {"barrier for holes": {"bar": "missed, with an error in a change of 0.63 eV, where 0.5 was allowed and predicting no change gives 1.03", "least_change_taken_as_resolved": "0.65 eV"}}, "failed": {"barrier for electrons": "an error in a change of 1.63 eV, against a bar of 0.50 and 1.60 for predicting no change"}}, "known_limit": "Against 12 measured cases on GaN and SiC, ten of this method's conduction edges were within about 0.8 eV, as often high as low. MgO's was about 3 eV too low, and that of an oxide of Al and Ti 1.5 eV too high. So a change in the barrier for electrons between insulators was no better than predicting none.", "caveats": ["By our own rule, a cell is partly crystallised if its cations' strongest Bragg peak is over half a perfect crystal's. Glassy ones have 0.15 to 0.4 of it, and some lie between.", "The hybrid's gaps of these glasses can miss those of real films by about 2 eV either way. Silica's is 9.9 eV against a measured 8.9 (Afanas'ev and Stesmans, 2000), and MgO's barriers on GaN are 2.3 eV for holes and 0.1 for electrons, against a measured 1.2 and 2.8 (Supardan and colleagues, 2019)."], "quench_ps": 13.8, "partly_crystallised": false, "strongest_bragg_peak_of_the_cations": 0.27, "barriers_ev": {"electrons": 1.591, "holes": 1.115}, "r2scan_gap_at_one_k_point_ev": 2.117, "largest_force_left_ev_angstrom": 0.077, "structure_from_learned_potential": {"lattice_angstrom": [[9.567, 5.524, 0.0], [-9.567, 5.524, 0.0], [0.0, 0.0, 46.449]], "sites_fractional": [["Ga", 0.0008, 0.4979, 0.605], ["Ga", 0.1632, 0.8296, 0.6048], ["Ga", 0.0021, 0.9948, 0.603], ["Ga", 0.1669, 0.3278, 0.604], ["Ga", 0.3346, 0.6632, 0.6042], ["Ga", 0.3456, 0.1581, 0.6023], ["Ga", 0.5025, 0.4999, 0.6028], ["Ga", 0.6707, 0.8357, 0.6021], ["Ga", 0.5, 0.0058, 0.6029], ["Ga", 0.6709, 0.3319, 0.6025], ["Ga", 0.8324, 0.6627, 0.6047], ["Ga", 0.8367, 0.165, 0.6034], ["N", 0.1683, 0.6647, 0.5916], ["N", 0.3272, 0.9891, 0.5882], ["N", 0.1748, 0.1629, 0.5916], ["N", 0.3319, 0.4952, 0.59], ["N", 0.4988, 0.8354, 0.5909], ["N", 0.5025, 0.3315, 0.5905], ["N", 0.67, 0.6665, 0.5894], ["N", 0.8385, 0.0001, 0.5893], ["N", 0.6722, 0.1662, 0.5894], ["N", 0.836, 0.4995, 0.59], ["N", 0.997, 0.8279, 0.5899], ["N", 0.003, 0.3332, 0.5902], ["Ga", 0.1669, 0.6666, 0.5489], ["Ga", 0.332, 0.998, 0.5471], ["Ga", 0.1677, 0.1663, 0.5484], ["Ga", 0.3328, 0.4993, 0.5481], ["Ga", 0.4993, 0.8336, 0.5484], ["Ga", 0.5004, 0.3334, 0.5478], ["Ga", 0.6681, 0.6669, 0.5479], ["Ga", 0.834, 0.0002, 0.5477], ["Ga", 0.6678, 0.1665, 0.5477], ["Ga", 0.8343, 0.5007, 0.5482], ["Ga", 0.9994, 0.8322, 0.5482], ["Ga", 0.0002, 0.3338, 0.5483], ["N", 0.0, 0.5, 0.5344], ["N", 0.1667, 0.8333, 0.5344], ["N", 0.0, 0.0, 0.5344], ["N", 0.1667, 0.3333, 0.5344], ["N", 0.3333, 0.6667, 0.5344], ["N", 0.3333, 0.1667, 0.5344], ["N", 0.5, 0.5, 0.5344], ["N", 0.6667, 0.8333, 0.5344], ["N", 0.5, 0.0, 0.5344], ["N", 0.6667, 0.3333, 0.5344], ["N", 0.8333, 0.6667, 0.5344], ["N", 0.8333, 0.1667, 0.5344], ["Ga", 0.0, 0.5, 0.4922], ["Ga", 0.1667, 0.8333, 0.4922], ["Ga", 0.0, 0.0, 0.4922], ["Ga", 0.1667, 0.3333, 0.4922], ["Ga", 0.3333, 0.6667, 0.4922], ["Ga", 0.3333, 0.1667, 0.4922], ["Ga", 0.5, 0.5, 0.4922], ["Ga", 0.6667, 0.8333, 0.4922], ["Ga", 0.5, 0.0, 0.4922], ["Ga", 0.6667, 0.3333, 0.4922], ["Ga", 0.8333, 0.6667, 0.4922], ["Ga", 0.8333, 0.1667, 0.4922], ["N", 0.1667, 0.6667, 0.4784], ["N", 0.3333, 1.0, 0.4784], ["N", 0.1667, 0.1667, 0.4784], ["N", 0.3333, 0.5, 0.4784], ["N", 0.5, 0.8333, 0.4784], ["N", 0.5, 0.3333, 0.4784], ["N", 0.6667, 0.6667, 0.4784], ["N", 0.8333, 1.0, 0.4784], ["N", 0.6667, 0.1667, 0.4784], ["N", 0.8333, 0.5, 0.4784], ["N", 0.0, 0.8333, 0.4784], ["N", 1.0, 0.3333, 0.4784], ["Ga", 0.1667, 0.6667, 0.4363], ["Ga", 0.3333, 1.0, 0.4363], ["Ga", 0.1667, 0.1667, 0.4363], ["Ga", 0.3333, 0.5, 0.4363], ["Ga", 0.5, 0.8333, 0.4363], ["Ga", 0.5, 0.3333, 0.4363], ["Ga", 0.6667, 0.6667, 0.4363], ["Ga", 0.8333, 1.0, 0.4363], ["Ga", 0.6667, 0.1667, 0.4363], ["Ga", 0.8333, 0.5, 0.4363], ["Ga", 0.0, 0.8333, 0.4363], ["Ga", 1.0, 0.3333, 0.4363], ["N", 0.0, 0.5, 0.4225], ["N", 0.1667, 0.8333, 0.4225], ["N", 0.0, 0.0, 0.4225], ["N", 0.1667, 0.3333, 0.4225], ["N", 0.3333, 0.6667, 0.4225], ["N", 0.3333, 0.1667, 0.4225], ["N", 0.5, 0.5, 0.4225], ["N", 0.6667, 0.8333, 0.4225], ["N", 0.5, 0.0, 0.4225], ["N", 0.6667, 0.3333, 0.4225], ["N", 0.8333, 0.6667, 0.4225], ["N", 0.8333, 0.1667, 0.4225], ["Ga", 0.0, 0.5, 0.3804], ["Ga", 0.1667, 0.8333, 0.3804], ["Ga", 0.0, 0.0, 0.3804], ["Ga", 0.1667, 0.3333, 0.3804], ["Ga", 0.3333, 0.6667, 0.3804], ["Ga", 0.3333, 0.1667, 0.3804], ["Ga", 0.5, 0.5, 0.3804], ["Ga", 0.6667, 0.8333, 0.3804], ["Ga", 0.5, 0.0, 0.3804], ["Ga", 0.6667, 0.3333, 0.3804], ["Ga", 0.8333, 0.6667, 0.3804], ["Ga", 0.8333, 0.1667, 0.3804], ["N", 0.1667, 0.6667, 0.3666], ["N", 0.3333, 1.0, 0.3666], ["N", 0.1667, 0.1667, 0.3666], ["N", 0.3333, 0.5, 0.3666], ["N", 0.5, 0.8333, 0.3666], ["N", 0.5, 0.3333, 0.3666], ["N", 0.6667, 0.6667, 0.3666], ["N", 0.8333, 1.0, 0.3666], ["N", 0.6667, 0.1667, 0.3666], ["N", 0.8333, 0.5, 0.3666], ["N", 0.0, 0.8333, 0.3666], ["N", 1.0, 0.3333, 0.3666], ["H", 0.3333, 1.0, 0.3447], ["H", 0.1667, 0.1667, 0.3447], ["H", 0.3333, 0.5, 0.3447], ["H", 0.5, 0.8333, 0.3447], ["H", 0.6667, 0.6667, 0.3447], ["H", 0.6667, 0.1667, 0.3447], ["H", 0.8333, 0.5, 0.3447], ["H", 0.0, 0.8333, 0.3447], ["H", 1.0, 0.3333, 0.3447], ["Ga", 0.0044, 0.5055, 0.9993], ["Ga", 0.1677, 0.8355, 0.001], ["Ga", 0.9998, 0.0011, 0.9987], ["Ga", 0.1707, 0.3365, 0.9978], ["Ga", 0.3336, 0.6657, 0.004], ["Ga", 0.3393, 0.1665, 0.0003], ["Ga", 0.5016, 0.5004, 0.0011], ["Ga", 0.6728, 0.8389, 0.0017], ["Ga", 0.4995, 0.998, 0.0018], ["Ga", 0.6717, 0.3363, 0.001], ["Ga", 0.8356, 0.6699, 0.9998], ["Ga", 0.8348, 0.1668, 0.9971], ["N", 0.1665, 0.6682, 0.0149], ["N", 0.3339, 0.0, 0.0145], ["N", 0.1715, 0.1693, 0.0117], ["N", 0.3348, 0.4981, 0.0148], ["N", 0.5021, 0.8338, 0.0153], ["N", 0.5037, 0.3336, 0.0145], ["N", 0.669, 0.6683, 0.0137], ["N", 0.8374, 0.0068, 0.0145], ["N", 0.6684, 0.1668, 0.0129], ["N", 0.8379, 0.5026, 0.0137], ["N", 0.001, 0.8367, 0.0142], ["N", 0.001, 0.3355, 0.0119], ["Ga", 0.1658, 0.6666, 0.0565], ["Ga", 0.3331, 0.0, 0.0563], ["Ga", 0.167, 0.1671, 0.0548], ["Ga", 0.3331, 0.4986, 0.0563], ["Ga", 0.5008, 0.8336, 0.0567], ["Ga", 0.5004, 0.3332, 0.0561], ["Ga", 0.6672, 0.6669, 0.0558], ["Ga", 0.8345, 0.0017, 0.0558], ["Ga", 0.6679, 0.1668, 0.0554], ["Ga", 0.8345, 0.5007, 0.0558], ["Ga", 0.9998, 0.8342, 0.0557], ["Ga", 0.9999, 0.3333, 0.0547], ["N", 0.0, 0.5, 0.0697], ["N", 0.1667, 0.8333, 0.0697], ["N", 0.0, 0.0, 0.0697], ["N", 0.1667, 0.3333, 0.0697], ["N", 0.3333, 0.6667, 0.0697], ["N", 0.3333, 0.1667, 0.0697], ["N", 0.5, 0.5, 0.0697], ["N", 0.6667, 0.8333, 0.0697], ["N", 0.5, 0.0, 0.0697], ["N", 0.6667, 0.3333, 0.0697], ["N", 0.8333, 0.6667, 0.0697], ["N", 0.8333, 0.1667, 0.0697], ["Ga", 0.0, 0.5, 0.1118], ["Ga", 0.1667, 0.8333, 0.1118], ["Ga", 0.0, 0.0, 0.1118], ["Ga", 0.1667, 0.3333, 0.1118], ["Ga", 0.3333, 0.6667, 0.1118], ["Ga", 0.3333, 0.1667, 0.1118], ["Ga", 0.5, 0.5, 0.1118], ["Ga", 0.6667, 0.8333, 0.1118], ["Ga", 0.5, 0.0, 0.1118], ["Ga", 0.6667, 0.3333, 0.1118], ["Ga", 0.8333, 0.6667, 0.1118], ["Ga", 0.8333, 0.1667, 0.1118], ["N", 0.1667, 0.6667, 0.1256], ["N", 0.3333, 1.0, 0.1256], ["N", 0.1667, 0.1667, 0.1256], ["N", 0.3333, 0.5, 0.1256], ["N", 0.5, 0.8333, 0.1256], ["N", 0.5, 0.3333, 0.1256], ["N", 0.6667, 0.6667, 0.1256], ["N", 0.8333, 1.0, 0.1256], ["N", 0.6667, 0.1667, 0.1256], ["N", 0.8333, 0.5, 0.1256], ["N", 0.0, 0.8333, 0.1256], ["N", 1.0, 0.3333, 0.1256], ["Ga", 0.1667, 0.6667, 0.1677], ["Ga", 0.3333, 1.0, 0.1677], ["Ga", 0.1667, 0.1667, 0.1677], ["Ga", 0.3333, 0.5, 0.1677], ["Ga", 0.5, 0.8333, 0.1677], ["Ga", 0.5, 0.3333, 0.1677], ["Ga", 0.6667, 0.6667, 0.1677], ["Ga", 0.8333, 1.0, 0.1677], ["Ga", 0.6667, 0.1667, 0.1677], ["Ga", 0.8333, 0.5, 0.1677], ["Ga", 0.0, 0.8333, 0.1677], ["Ga", 1.0, 0.3333, 0.1677], ["N", 0.0, 0.5, 0.1815], ["N", 0.1667, 0.8333, 0.1815], ["N", 0.0, 0.0, 0.1815], ["N", 0.1667, 0.3333, 0.1815], ["N", 0.3333, 0.6667, 0.1815], ["N", 0.3333, 0.1667, 0.1815], ["N", 0.5, 0.5, 0.1815], ["N", 0.6667, 0.8333, 0.1815], ["N", 0.5, 0.0, 0.1815], ["N", 0.6667, 0.3333, 0.1815], ["N", 0.8333, 0.6667, 0.1815], ["N", 0.8333, 0.1667, 0.1815], ["Ga", 0.0, 0.5, 0.2237], ["Ga", 0.1667, 0.8333, 0.2237], ["Ga", 0.0, 0.0, 0.2237], ["Ga", 0.1667, 0.3333, 0.2237], ["Ga", 0.3333, 0.6667, 0.2237], ["Ga", 0.3333, 0.1667, 0.2237], ["Ga", 0.5, 0.5, 0.2237], ["Ga", 0.6667, 0.8333, 0.2237], ["Ga", 0.5, 0.0, 0.2237], ["Ga", 0.6667, 0.3333, 0.2237], ["Ga", 0.8333, 0.6667, 0.2237], ["Ga", 0.8333, 0.1667, 0.2237], ["N", 0.1667, 0.6667, 0.2374], ["N", 0.3333, 1.0, 0.2374], ["N", 0.1667, 0.1667, 0.2374], ["N", 0.3333, 0.5, 0.2374], ["N", 0.5, 0.8333, 0.2374], ["N", 0.5, 0.3333, 0.2374], ["N", 0.6667, 0.6667, 0.2374], ["N", 0.8333, 1.0, 0.2374], ["N", 0.6667, 0.1667, 0.2374], ["N", 0.8333, 0.5, 0.2374], ["N", 0.0, 0.8333, 0.2374], ["N", 1.0, 0.3333, 0.2374], ["H", 0.3333, 1.0, 0.2594], ["H", 0.1667, 0.1667, 0.2594], ["H", 0.3333, 0.5, 0.2594], ["H", 0.5, 0.8333, 0.2594], ["H", 0.6667, 0.6667, 0.2594], ["H", 0.6667, 0.1667, 0.2594], ["H", 0.8333, 0.5, 0.2594], ["H", 0.0, 0.8333, 0.2594], ["H", 1.0, 0.3333, 0.2594], ["Hf", 0.4181, 0.7021, 0.7291], ["O", 0.8759, 0.3711, 0.8037], ["O", 0.2233, 0.7984, 0.8155], ["O", 0.1343, 0.2993, 0.644], ["Hf", 0.8575, 0.0067, 0.7264], ["O", 0.5603, 0.9276, 0.804], ["O", 0.0175, 0.715, 0.9087], ["O", 0.8251, 0.17, 0.9569], ["O", 0.0212, 0.2933, 0.8522], ["O", 0.5022, 0.7715, 0.8608], ["O", 0.2058, 0.6776, 0.8708], ["Ge", 0.9815, 0.1455, 0.6578], ["O", 0.1524, 0.5181, 0.8165], ["O", 0.4866, 0.3402, 0.9106], ["Hf", 0.8869, 0.8595, 0.8169], ["O", 0.0154, 0.3962, 0.9093], ["Ge", 0.6886, 0.6686, 0.7113], ["O", 0.9371, 0.4617, 0.7398], ["Ge", 0.8583, 0.5074, 0.6626], ["O", 0.4697, 0.9607, 0.9623], ["O", 0.8399, 0.1486, 0.6427], ["O", 0.9616, 0.5824, 0.8435], ["O", 0.5708, 0.1329, 0.7525], ["Ge", 0.1241, 0.1547, 0.7826], ["O", 0.5825, 0.6522, 0.7409], ["Ge", 0.5203, 0.3453, 0.9472], ["O", 0.9583, 0.6486, 0.6915], ["O", 0.4425, 0.2443, 0.6747], ["O", 0.7696, 0.8273, 0.7831], ["O", 0.3981, 0.1709, 0.9608], ["Ge", 0.2393, 0.8996, 0.7302], ["O", 0.147, 0.8528, 0.643], ["Ge", 0.9863, 0.3103, 0.8157], ["O", 0.6329, 0.9132, 0.7292], ["O", 0.3292, 0.6593, 0.9646], ["Hf", 0.7894, 0.469, 0.8205], ["O", 0.2656, 0.6373, 0.7007], ["O", 0.4752, 0.1066, 0.6331], ["O", 0.3884, 0.1813, 0.8606], ["Ge", 0.5875, 0.0451, 0.7235], ["O", 0.8545, 0.6562, 0.6452], ["O", 0.3027, 0.2439, 0.7796], ["O", 0.4873, 0.5685, 0.7981], ["Ge", 0.4145, 0.0376, 0.9346], ["O", 0.9752, 0.0956, 0.6929], ["O", 0.1188, 0.3109, 0.7927], ["Hf", 0.6621, 0.6158, 0.7777], ["O", 0.3568, 0.6384, 0.9109], ["O", 0.8648, 0.1285, 0.8062], ["O", 0.6988, 0.3558, 0.6425], ["Ge", 0.4655, 0.377, 0.6984], ["O", 0.8315, 0.6563, 0.8041], ["Ge", 0.3782, 0.7807, 0.8815], ["O", 0.6708, 0.8609, 0.9629], ["O", 0.023, 0.1391, 0.9056], ["Hf", 0.1826, 0.5119, 0.9357], ["O", 0.5462, 0.6983, 0.692], ["Hf", 0.382, 0.9078, 0.7907], ["Hf", 0.0186, 0.8481, 0.6712], ["Ge", 0.9454, 0.6186, 0.73], ["O", 0.4636, 0.1157, 0.8082], ["O", 0.3061, 0.5071, 0.7457], ["O", 0.9981, 0.9987, 0.6436], ["O", 0.0262, 0.545, 0.957], ["Hf", 0.7757, 0.2831, 0.9263], ["O", 0.8516, 0.7559, 0.8568], ["Ge", 0.7066, 0.0262, 0.8243], ["O", 0.6555, 0.8277, 0.641], ["O", 0.1612, 0.9383, 0.7019], ["O", 0.6315, 0.4109, 0.7878], ["O", 0.5194, 0.5224, 0.6414], ["Ge", 0.1357, 0.6463, 0.8362], ["O", 0.36, 0.7304, 0.7711], ["Ge", 0.6259, 0.4274, 0.8861], ["O", 0.5749, 0.1566, 0.9194], ["Hf", 0.6757, 0.7739, 0.8764], ["O", 0.3952, 0.8928, 0.7224], ["O", 0.7699, 0.4343, 0.9029], ["O", 0.8013, 0.1638, 0.7252], ["O", 0.795, 0.6247, 0.7399], ["O", 0.8527, 0.669, 0.9606], ["Ge", 0.2843, 0.0209, 0.8777], ["O", 0.4753, 0.3224, 0.7325], ["Ge", 0.8891, 0.3356, 0.7128], ["O", 0.014, 0.0822, 0.7528], ["O", 0.6363, 0.3548, 0.851], ["Ge", 0.9762, 0.2464, 0.8879], ["O", 0.3972, 0.8777, 0.9141], ["O", 0.2993, 0.9997, 0.7619], ["O", 0.4967, 0.4749, 0.962], ["Ge", 0.968, 0.8113, 0.8865], ["O", 0.1747, 0.3676, 0.9591], ["Hf", 0.2109, 0.4793, 0.6761], ["O", 0.9993, 0.5033, 0.6449], ["O", 0.9717, 0.003, 0.9606], ["Ge", 0.5694, 0.2051, 0.664], ["Ge", 0.5176, 0.148, 0.8446], ["O", 0.5908, 0.0918, 0.6866], ["O", 0.1125, 0.93, 0.8659], ["Ge", 0.5253, 0.6722, 0.655], ["Hf", 0.8518, 0.0104, 0.9316], ["O", 0.6466, 0.8688, 0.9103], ["O", 0.3491, 0.6343, 0.6441], ["O", 0.0263, 0.3536, 0.6923], ["O", 0.6775, 0.3518, 0.9604], ["O", 0.799, 0.1522, 0.8992], ["O", 0.7828, 0.3741, 0.6904], ["O", 0.1612, 0.8348, 0.9614], ["O", 0.2726, 0.0255, 0.9149], ["O", 0.0677, 0.0212, 0.8078], ["O", 0.8586, 0.8551, 0.9056], ["O", 0.3338, 0.4137, 0.6902], ["Hf", 0.4722, 0.2331, 0.7695], ["Hf", 0.4925, 0.8005, 0.9406], ["O", 0.6381, 0.5178, 0.6909], ["O", 0.7638, 0.9176, 0.8418], ["O", 0.1029, 0.7431, 0.745], ["O", 0.8374, 0.8303, 0.7029], ["Hf", 0.3026, 0.5277, 0.7861], ["Ge", 0.0089, 0.6994, 0.9463], ["O", 0.6733, 0.1383, 0.8461], ["O", 0.6117, 0.5733, 0.8793], ["O", 0.3968, 0.9608, 0.8628]]}, "structure_after_r2scan": {"lattice_angstrom": [[9.567, 5.524, 0.0], [-9.567, 5.524, 0.0], [0.0, 0.0, 46.449]], "sites_fractional": [["Ga", 0.999, 0.498, 0.6052], ["Ga", 0.1614, 0.8303, 0.6051], ["Ga", 0.0013, 0.9962, 0.6031], ["Ga", 0.166, 0.3289, 0.6042], ["Ga", 0.333, 0.6645, 0.604], ["Ga", 0.3462, 0.1588, 0.6035], ["Ga", 0.5009, 0.5006, 0.6029], ["Ga", 0.6692, 0.8362, 0.6025], ["Ga", 0.4969, 0.0075, 0.6031], ["Ga", 0.6694, 0.3338, 0.6024], ["Ga", 0.8311, 0.6638, 0.6045], ["Ga", 0.8344, 0.1655, 0.6034], ["N", 0.1662, 0.6652, 0.5917], ["N", 0.3252, 0.9894, 0.5882], ["N", 0.1748, 0.1641, 0.592], ["N", 0.3305, 0.4963, 0.5899], ["N", 0.4978, 0.8372, 0.5911], ["N", 0.5013, 0.3329, 0.5902], ["N", 0.6686, 0.6673, 0.5893], ["N", 0.8371, 0.0006, 0.5893], ["N", 0.6698, 0.167, 0.5897], ["N", 0.8354, 0.5006, 0.5899], ["N", 0.9959, 0.8293, 0.5899], ["N", 0.0016, 0.3337, 0.5902], ["Ga", 0.1665, 0.6667, 0.549], ["Ga", 0.3317, 0.9982, 0.5472], ["Ga", 0.1682, 0.1665, 0.5488], ["Ga", 0.3325, 0.4993, 0.5481], ["Ga", 0.4992, 0.834, 0.5485], ["Ga", 0.5, 0.3335, 0.5479], ["Ga", 0.6679, 0.667, 0.5479], ["Ga", 0.8339, 0.0001, 0.5478], ["Ga", 0.6675, 0.1666, 0.5478], ["Ga", 0.8344, 0.5009, 0.5482], ["Ga", 0.9993, 0.8325, 0.5482], ["Ga", 0.0002, 0.334, 0.5484], ["N", 0.0, 0.5, 0.5344], ["N", 0.1667, 0.8333, 0.5344], ["N", 0.0, 0.0, 0.5344], ["N", 0.1667, 0.3333, 0.5344], ["N", 0.3333, 0.6667, 0.5344], ["N", 0.3333, 0.1667, 0.5344], ["N", 0.5, 0.5, 0.5344], ["N", 0.6667, 0.8333, 0.5344], ["N", 0.5, 0.0, 0.5344], ["N", 0.6667, 0.3333, 0.5344], ["N", 0.8333, 0.6667, 0.5344], ["N", 0.8333, 0.1667, 0.5344], ["Ga", 0.0, 0.5, 0.4922], ["Ga", 0.1667, 0.8333, 0.4922], ["Ga", 0.0, 0.0, 0.4922], ["Ga", 0.1667, 0.3333, 0.4922], ["Ga", 0.3333, 0.6667, 0.4922], ["Ga", 0.3333, 0.1667, 0.4922], ["Ga", 0.5, 0.5, 0.4922], ["Ga", 0.6667, 0.8333, 0.4922], ["Ga", 0.5, 0.0, 0.4922], ["Ga", 0.6667, 0.3333, 0.4922], ["Ga", 0.8333, 0.6667, 0.4922], ["Ga", 0.8333, 0.1667, 0.4922], ["N", 0.1667, 0.6667, 0.4784], ["N", 0.3333, 1.0, 0.4784], ["N", 0.1667, 0.1667, 0.4784], ["N", 0.3333, 0.5, 0.4784], ["N", 0.5, 0.8333, 0.4784], ["N", 0.5, 0.3333, 0.4784], ["N", 0.6667, 0.6667, 0.4784], ["N", 0.8333, 1.0, 0.4784], ["N", 0.6667, 0.1667, 0.4784], ["N", 0.8333, 0.5, 0.4784], ["N", 0.0, 0.8333, 0.4784], ["N", 1.0, 0.3333, 0.4784], ["Ga", 0.1667, 0.6667, 0.4363], ["Ga", 0.3333, 1.0, 0.4363], ["Ga", 0.1667, 0.1667, 0.4363], ["Ga", 0.3333, 0.5, 0.4363], ["Ga", 0.5, 0.8333, 0.4363], ["Ga", 0.5, 0.3333, 0.4363], ["Ga", 0.6667, 0.6667, 0.4363], ["Ga", 0.8333, 1.0, 0.4363], ["Ga", 0.6667, 0.1667, 0.4363], ["Ga", 0.8333, 0.5, 0.4363], ["Ga", 0.0, 0.8333, 0.4363], ["Ga", 1.0, 0.3333, 0.4363], ["N", 0.0, 0.5, 0.4225], ["N", 0.1667, 0.8333, 0.4225], ["N", 0.0, 0.0, 0.4225], ["N", 0.1667, 0.3333, 0.4225], ["N", 0.3333, 0.6667, 0.4225], ["N", 0.3333, 0.1667, 0.4225], ["N", 0.5, 0.5, 0.4225], ["N", 0.6667, 0.8333, 0.4225], ["N", 0.5, 0.0, 0.4225], ["N", 0.6667, 0.3333, 0.4225], ["N", 0.8333, 0.6667, 0.4225], ["N", 0.8333, 0.1667, 0.4225], ["Ga", 0.0, 0.5, 0.3804], ["Ga", 0.1667, 0.8333, 0.3804], ["Ga", 0.0, 0.0, 0.3804], ["Ga", 0.1667, 0.3333, 0.3804], ["Ga", 0.3333, 0.6667, 0.3804], ["Ga", 0.3333, 0.1667, 0.3804], ["Ga", 0.5, 0.5, 0.3804], ["Ga", 0.6667, 0.8333, 0.3804], ["Ga", 0.5, 0.0, 0.3804], ["Ga", 0.6667, 0.3333, 0.3804], ["Ga", 0.8333, 0.6667, 0.3804], ["Ga", 0.8333, 0.1667, 0.3804], ["N", 0.1667, 0.6667, 0.3666], ["N", 0.3333, 1.0, 0.3666], ["N", 0.1667, 0.1667, 0.3666], ["N", 0.3333, 0.5, 0.3666], ["N", 0.5, 0.8333, 0.3666], ["N", 0.5, 0.3333, 0.3666], ["N", 0.6667, 0.6667, 0.3666], ["N", 0.8333, 1.0, 0.3666], ["N", 0.6667, 0.1667, 0.3666], ["N", 0.8333, 0.5, 0.3666], ["N", 0.0, 0.8333, 0.3666], ["N", 1.0, 0.3333, 0.3666], ["H", 0.3333, 1.0, 0.3447], ["H", 0.1667, 0.1667, 0.3447], ["H", 0.3333, 0.5, 0.3447], ["H", 0.5, 0.8333, 0.3447], ["H", 0.6667, 0.6667, 0.3447], ["H", 0.6667, 0.1667, 0.3447], ["H", 0.8333, 0.5, 0.3447], ["H", 0.0, 0.8333, 0.3447], ["H", 1.0, 0.3333, 0.3447], ["Ga", 0.0021, 0.5054, 0.9995], ["Ga", 0.1656, 0.8355, 0.0011], ["Ga", 0.9967, 0.0013, 0.9985], ["Ga", 0.1684, 0.3364, 0.9979], ["Ga", 0.3313, 0.6654, 0.0039], ["Ga", 0.3365, 0.1662, 0.0006], ["Ga", 0.4996, 0.5001, 0.0012], ["Ga", 0.67, 0.8389, 0.0015], ["Ga", 0.4972, 0.9982, 0.0016], ["Ga", 0.6689, 0.3359, 0.0011], ["Ga", 0.8335, 0.6699, 0.0002], ["Ga", 0.8321, 0.167, 0.9971], ["N", 0.1645, 0.6682, 0.0149], ["N", 0.3319, 1.0, 0.0146], ["N", 0.169, 0.169, 0.0118], ["N", 0.3329, 0.4981, 0.0148], ["N", 0.4995, 0.8338, 0.0152], ["N", 0.5015, 0.3332, 0.0147], ["N", 0.667, 0.6686, 0.0137], ["N", 0.8347, 0.0067, 0.0144], ["N", 0.666, 0.1667, 0.013], ["N", 0.8356, 0.5023, 0.0138], ["N", 0.9993, 0.8374, 0.0142], ["N", 0.999, 0.3357, 0.012], ["Ga", 0.1655, 0.6667, 0.0564], ["Ga", 0.3329, 0.9999, 0.0563], ["Ga", 0.1666, 0.167, 0.0548], ["Ga", 0.3329, 0.4986, 0.0562], ["Ga", 0.5005, 0.8337, 0.0566], ["Ga", 0.5002, 0.3331, 0.0562], ["Ga", 0.667, 0.6671, 0.0558], ["Ga", 0.8341, 0.0017, 0.0557], ["Ga", 0.6675, 0.1667, 0.0554], ["Ga", 0.8342, 0.5006, 0.0558], ["Ga", 0.9997, 0.8344, 0.0557], ["Ga", 0.9996, 0.3333, 0.0547], ["N", 0.0, 0.5, 0.0697], ["N", 0.1667, 0.8333, 0.0697], ["N", 0.0, 0.0, 0.0697], ["N", 0.1667, 0.3333, 0.0697], ["N", 0.3333, 0.6667, 0.0697], ["N", 0.3333, 0.1667, 0.0697], ["N", 0.5, 0.5, 0.0697], ["N", 0.6667, 0.8333, 0.0697], ["N", 0.5, 0.0, 0.0697], ["N", 0.6667, 0.3333, 0.0697], ["N", 0.8333, 0.6667, 0.0697], ["N", 0.8333, 0.1667, 0.0697], ["Ga", 0.0, 0.5, 0.1118], ["Ga", 0.1667, 0.8333, 0.1118], ["Ga", 0.0, 0.0, 0.1118], ["Ga", 0.1667, 0.3333, 0.1118], ["Ga", 0.3333, 0.6667, 0.1118], ["Ga", 0.3333, 0.1667, 0.1118], ["Ga", 0.5, 0.5, 0.1118], ["Ga", 0.6667, 0.8333, 0.1118], ["Ga", 0.5, 0.0, 0.1118], ["Ga", 0.6667, 0.3333, 0.1118], ["Ga", 0.8333, 0.6667, 0.1118], ["Ga", 0.8333, 0.1667, 0.1118], ["N", 0.1667, 0.6667, 0.1256], ["N", 0.3333, 1.0, 0.1256], ["N", 0.1667, 0.1667, 0.1256], ["N", 0.3333, 0.5, 0.1256], ["N", 0.5, 0.8333, 0.1256], ["N", 0.5, 0.3333, 0.1256], ["N", 0.6667, 0.6667, 0.1256], ["N", 0.8333, 1.0, 0.1256], ["N", 0.6667, 0.1667, 0.1256], ["N", 0.8333, 0.5, 0.1256], ["N", 0.0, 0.8333, 0.1256], ["N", 1.0, 0.3333, 0.1256], ["Ga", 0.1667, 0.6667, 0.1677], ["Ga", 0.3333, 1.0, 0.1677], ["Ga", 0.1667, 0.1667, 0.1677], ["Ga", 0.3333, 0.5, 0.1677], ["Ga", 0.5, 0.8333, 0.1677], ["Ga", 0.5, 0.3333, 0.1677], ["Ga", 0.6667, 0.6667, 0.1677], ["Ga", 0.8333, 1.0, 0.1677], ["Ga", 0.6667, 0.1667, 0.1677], ["Ga", 0.8333, 0.5, 0.1677], ["Ga", 0.0, 0.8333, 0.1677], ["Ga", 1.0, 0.3333, 0.1677], ["N", 0.0, 0.5, 0.1815], ["N", 0.1667, 0.8333, 0.1815], ["N", 0.0, 0.0, 0.1815], ["N", 0.1667, 0.3333, 0.1815], ["N", 0.3333, 0.6667, 0.1815], ["N", 0.3333, 0.1667, 0.1815], ["N", 0.5, 0.5, 0.1815], ["N", 0.6667, 0.8333, 0.1815], ["N", 0.5, 0.0, 0.1815], ["N", 0.6667, 0.3333, 0.1815], ["N", 0.8333, 0.6667, 0.1815], ["N", 0.8333, 0.1667, 0.1815], ["Ga", 0.0, 0.5, 0.2237], ["Ga", 0.1667, 0.8333, 0.2237], ["Ga", 0.0, 0.0, 0.2237], ["Ga", 0.1667, 0.3333, 0.2237], ["Ga", 0.3333, 0.6667, 0.2237], ["Ga", 0.3333, 0.1667, 0.2237], ["Ga", 0.5, 0.5, 0.2237], ["Ga", 0.6667, 0.8333, 0.2237], ["Ga", 0.5, 0.0, 0.2237], ["Ga", 0.6667, 0.3333, 0.2237], ["Ga", 0.8333, 0.6667, 0.2237], ["Ga", 0.8333, 0.1667, 0.2237], ["N", 0.1667, 0.6667, 0.2374], ["N", 0.3333, 1.0, 0.2374], ["N", 0.1667, 0.1667, 0.2374], ["N", 0.3333, 0.5, 0.2374], ["N", 0.5, 0.8333, 0.2374], ["N", 0.5, 0.3333, 0.2374], ["N", 0.6667, 0.6667, 0.2374], ["N", 0.8333, 1.0, 0.2374], ["N", 0.6667, 0.1667, 0.2374], ["N", 0.8333, 0.5, 0.2374], ["N", 0.0, 0.8333, 0.2374], ["N", 1.0, 0.3333, 0.2374], ["H", 0.3333, 1.0, 0.2594], ["H", 0.1667, 0.1667, 0.2594], ["H", 0.3333, 0.5, 0.2594], ["H", 0.5, 0.8333, 0.2594], ["H", 0.6667, 0.6667, 0.2594], ["H", 0.6667, 0.1667, 0.2594], ["H", 0.8333, 0.5, 0.2594], ["H", 0.0, 0.8333, 0.2594], ["H", 1.0, 0.3333, 0.2594], ["Hf", 0.4086, 0.7077, 0.7294], ["O", 0.8609, 0.3701, 0.8035], ["O", 0.2006, 0.7933, 0.8167], ["O", 0.1288, 0.3031, 0.6441], ["Hf", 0.8469, 0.0118, 0.7251], ["O", 0.5426, 0.9258, 0.8051], ["O", 0.0092, 0.7151, 0.9088], ["O", 0.8169, 0.1714, 0.9571], ["O", 0.0069, 0.294, 0.8521], ["O", 0.4883, 0.7697, 0.861], ["O", 0.1912, 0.6713, 0.8712], ["Ge", 0.9776, 0.1481, 0.6574], ["O", 0.1357, 0.516, 0.8165], ["O", 0.4733, 0.3377, 0.9109], ["Hf", 0.8713, 0.8561, 0.8179], ["O", 0.0063, 0.3932, 0.9096], ["Ge", 0.6795, 0.6748, 0.7115], ["O", 0.9195, 0.465, 0.7407], ["Ge", 0.8522, 0.5096, 0.6626], ["O", 0.4631, 0.9607, 0.9623], ["O", 0.8353, 0.1506, 0.6426], ["O", 0.9423, 0.5765, 0.8446], ["O", 0.5639, 0.1552, 0.7475], ["Ge", 0.1062, 0.1511, 0.7825], ["O", 0.5747, 0.6618, 0.7412], ["Ge", 0.513, 0.3421, 0.9471], ["O", 0.9492, 0.6505, 0.6917], ["O", 0.4373, 0.2478, 0.6768], ["O", 0.744, 0.8222, 0.7864], ["O", 0.3903, 0.1688, 0.9611], ["Ge", 0.2306, 0.9018, 0.7302], ["O", 0.1429, 0.8546, 0.6432], ["Ge", 0.9706, 0.3087, 0.8155], ["O", 0.6226, 0.9192, 0.7288], ["O", 0.3225, 0.6564, 0.9647], ["Hf", 0.7736, 0.467, 0.8202], ["O", 0.259, 0.6449, 0.7002], ["O", 0.4679, 0.1149, 0.6327], ["O", 0.3731, 0.1776, 0.8606], ["Ge", 0.576, 0.0494, 0.7219], ["O", 0.8508, 0.6582, 0.6449], ["O", 0.2842, 0.2356, 0.7792], ["O", 0.467, 0.5628, 0.7977], ["Ge", 0.4031, 0.0346, 0.9345], ["O", 0.9736, 0.1058, 0.6929], ["O", 0.1023, 0.3086, 0.7921], ["Hf", 0.6452, 0.6149, 0.7781], ["O", 0.348, 0.6394, 0.9108], ["O", 0.848, 0.1272, 0.8066], ["O", 0.6928, 0.3608, 0.6424], ["Ge", 0.4559, 0.3844, 0.699], ["O", 0.8169, 0.6544, 0.8042], ["Ge", 0.3639, 0.779, 0.8816], ["O", 0.662, 0.8598, 0.9629], ["O", 0.0115, 0.135, 0.9048], ["Hf", 0.1755, 0.5092, 0.9357], ["O", 0.5371, 0.7021, 0.6919], ["Hf", 0.3617, 0.9028, 0.7927], ["Hf", 0.0132, 0.8503, 0.671], ["Ge", 0.934, 0.6239, 0.7304], ["O", 0.4517, 0.1165, 0.8077], ["O", 0.2955, 0.5121, 0.7451], ["O", 0.9933, 0.0005, 0.6437], ["O", 0.0221, 0.5452, 0.9571], ["Hf", 0.7655, 0.2822, 0.926], ["O", 0.8358, 0.7522, 0.8576], ["Ge", 0.691, 0.0233, 0.8249], ["O", 0.6515, 0.8267, 0.6412], ["O", 0.1512, 0.9415, 0.7022], ["O", 0.6151, 0.4108, 0.7882], ["O", 0.5131, 0.5231, 0.6415], ["Ge", 0.1161, 0.6399, 0.8371], ["O", 0.3441, 0.7324, 0.7712], ["Ge", 0.6117, 0.4257, 0.8862], ["O", 0.5641, 0.1559, 0.9196], ["Hf", 0.6608, 0.7719, 0.8768], ["O", 0.386, 0.8978, 0.7213], ["O", 0.7558, 0.4339, 0.9034], ["O", 0.7921, 0.1681, 0.7248], ["O", 0.7868, 0.635, 0.7403], ["O", 0.8491, 0.6695, 0.961], ["Ge", 0.2694, 0.0177, 0.8778], ["O", 0.461, 0.3412, 0.7341], ["Ge", 0.8785, 0.3408, 0.7136], ["O", 0.9958, 0.0775, 0.7528], ["O", 0.6221, 0.3527, 0.8513], ["Ge", 0.9652, 0.2443, 0.8877], ["O", 0.383, 0.8752, 0.9145], ["O", 0.2933, 0.9987, 0.7622], ["O", 0.4919, 0.4728, 0.9623], ["Ge", 0.9532, 0.8076, 0.8871], ["O", 0.1679, 0.3662, 0.9593], ["Hf", 0.2006, 0.4862, 0.6761], ["O", 0.9943, 0.5041, 0.6453], ["O", 0.9634, 0.0049, 0.9608], ["Ge", 0.5637, 0.212, 0.6642], ["Ge", 0.5041, 0.1485, 0.8444], ["O", 0.5839, 0.0913, 0.6844], ["O", 0.0964, 0.9281, 0.8666], ["Ge", 0.5175, 0.6723, 0.6551], ["Hf", 0.8425, 0.0097, 0.9316], ["O", 0.6356, 0.8707, 0.9103], ["O", 0.3432, 0.6378, 0.6439], ["O", 0.0206, 0.3651, 0.6942], ["O", 0.671, 0.3502, 0.9606], ["O", 0.7882, 0.1508, 0.8992], ["O", 0.7727, 0.3759, 0.6902], ["O", 0.1576, 0.8349, 0.9615], ["O", 0.2621, 0.0264, 0.915], ["O", 0.05, 0.0187, 0.8078], ["O", 0.8435, 0.8485, 0.9068], ["O", 0.3258, 0.4206, 0.6891], ["Hf", 0.4591, 0.2353, 0.7689], ["Hf", 0.4831, 0.8004, 0.9406], ["O", 0.63, 0.523, 0.6916], ["O", 0.7512, 0.919, 0.8432], ["O", 0.0931, 0.7466, 0.7451], ["O", 0.828, 0.8352, 0.702], ["Hf", 0.285, 0.5267, 0.7856], ["Ge", 0.0045, 0.6996, 0.9464], ["O", 0.6575, 0.1354, 0.8467], ["O", 0.5945, 0.5697, 0.8794], ["O", 0.3797, 0.9557, 0.8627]]}, "definitions": "The barrier for holes is the channel's valence edge less the insulator's, and that for electrons is the insulator's conduction edge less the channel's. By our own rule, the glass's valence edge passes over one filled level for every 20 anions, which in oxides usually puts it 0.2 to 0.7 eV under the highest, and with nitrogen can put it further. Its conduction edge passes over up to as many empty levels that are spread over fewer than ten atoms.", "run_times": ["r²SCAN and HSE06 on the channel's crystal (4 atoms): 11 s on 16 vCPUs (Intel Xeon).", "melt, quench and vibrations of the glass with PET-MAD, 6 runs (105 atoms): 1,406 to 3,034 s each on 4 vCPUs (AMD EPYC).", "r²SCAN relaxation of the glass in the DFT code, 6 runs (105 atoms): 197 to 761 s each on 16 vCPUs (Intel Xeon).", "levels of the glass in the DFT code, once with HSE06 and twice with dielectric-dependent PBE0, 6 runs (105 atoms): 681 to 1,047 s each on 16 vCPUs (Intel Xeon).", "melt and quench of the insulator on the channel with PET-MAD, 10 runs (291 atoms): 1,148 to 2,631 s each on 16 vCPUs (AMD EPYC).", "r²SCAN relaxation of the stack in the DFT code, 10 runs (381 atoms): 416 to 1,495 s each on 16 vCPUs (Intel Xeon)."]}